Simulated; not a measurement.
{"material": "monolayer WSi₂N₄ on ZrC(100)", "family": "contacts to monolayer semiconductors", "design": {"channel": "WSi2N4", "contact": "ZrC", "face": null}, "system": "monolayer WSi₂N₄ on ZrC(100)", "channel": "WSi₂N₄", "contact": "ZrC", "contact_structure": "rock salt", "contact_face": "(100)", "method": "One unstrained sheet on a slab of the contact, relaxed in r²SCAN+rVV10 by our DFT code, with 0.1 eV of Gaussian smearing, from a structure that the learned potential PET-MAD had chosen and relaxed. The free sheet's HSE06 band edges, with spin–orbit shifts from r²SCAN in VASP, are placed by the electrostatic potential at the sheet's innermost atoms. The values are the cells' weighted mean.", "check_against_measurements": {"summary": "Against published spectra of 18 monolayers on clean conductors (such as those of Bruix et al.), hole barriers were 0.20 eV off (root mean square, and 0.64 at worst), and the change from one channel to another 0.13 eV off, while three monolayer transistors' electron barriers (Xing et al. and Liu et al.) were 0.16 to 0.63 eV under the calculated ones. The change from one contact to another is much less sure: in those spectra it was 0.23 eV off, no better than predicting no change (0.20), and in devices, mostly of thicker flakes that were calculated as one sheet, it was 0.34 eV off against 0.42, a gain that rests on one laboratory's series, with only 5 of 14 large calculated changes measured at half their size or more. One more measured contact gave no result, as its relaxation didn't settle. A later comparison, with one spectrum each of MoSSe, WSSe, PtTe₂, phosphorene, arsenene and PbI₂ (such as that of Sakano et al.), was worse: their hole barriers were 0.38 eV off (0.73 for phosphorene), and a change of channel 0.41 eV, against 0.73 for predicting none. Beyond those, only the dichalcogenides of Mo and W, PtSe₂, InSe and GaSe were compared. The other properties, the metallic compounds and most of the other contacts weren't.", "properties": {"electron barrier": {"bar": "missed, with an error of 0.23 eV in a change of contact in spectra, against 0.20 for predicting no change, though it met the bar in devices and, over all the spectra, for a change of channel", "least_change_taken_as_resolved": "0.45 eV"}, "hole barrier": {"bar": "missed, with an error of 0.23 eV in a change of contact in spectra, against 0.20 for predicting no change, though it met the bar in devices and, over all the spectra, for a change of channel", "least_change_taken_as_resolved": "0.45 eV"}}, "failed": {"a barrier's change between two contacts, against spectra": "an error in a change of 0.23 eV, against a bar of 0.40 and 0.20 for predicting no change, though it beat that against devices"}}, "limits": "This is an ideal, clean and static contact to an undoped sheet, unlike a metal that is evaporated straight onto one. The free sheet's edges are moved rigidly, which leaves out the contact's screening of the gap and the mixing of their states. Barriers read from transistors can be far lower. Only pure Fe, Co and Ni have spin, and no charge density wave is looked for, though a contact's free top layer can relax into one. The sheet can shift one thin slab's work function by up to about 0.3 eV.", "definitions": "The electron barrier is the sheet's conduction edge less the Fermi level, and the hole barrier the Fermi level less its valence edge. The spacing is between the two facing planes of atoms. The work of separation parts the two without letting either relax.", "free_sheet": {"structure": "MoSi₂N₄ type (α₁)", "lattice_A": [2.892, 2.892], "ionisation_energy_eV": 5.548, "electron_affinity_eV": 2.854}, "values": {"electron_barrier_eV": 0.733, "hole_barrier_eV": 1.961, "work_function_of_slab_underside_eV": 4.002, "vacuum_level_change_on_adding_sheet_eV": -0.411, "rigid_work_of_separation_J_per_m2": 0.4, "spacing_between_outer_planes_A": 3.35}, "cells": [{"contact_thickness": "4 planes", "contact_strains": [0.0104, -0.0278], "area_A2": 108.64, "weight": 0.5, "values": {"electron_barrier_eV": 0.644, "hole_barrier_eV": 2.05, "work_function_of_slab_underside_eV": 3.922, "vacuum_level_change_on_adding_sheet_eV": -0.42, "rigid_work_of_separation_J_per_m2": 0.399, "spacing_between_outer_planes_A": 3.333}, "largest_force_eV_per_A": 0.008, "structure_from_learned_potential": {"cell_A": [[-2.892, 10.018, 0.0], [-10.121, -2.504, 0.0], [0.0, 0.0, 31.151]], "symbols": ["W", "N", "Si", "N", "N", "Si", "N", "W", "N", "Si", "N", "N", "Si", "N", "W", "N", "Si", "N", "N", "Si", "N", "W", "N", "Si", "N", "N", "Si", "N", "W", "N", "Si", "N", "N", "Si", "N", "W", "N", "Si", "N", "N", "Si", "N", "W", "N", "Si", "N", "N", "Si", "N", "W", "N", "Si", "N", "N", "Si", "N", "W", "N", "Si", "N", "N", "Si", "N", "W", "N", "Si", "N", "N", "Si", "N", "W", "N", "Si", "N", "N", "Si", "N", "W", "N", "Si", "N", "N", "Si", "N", "W", "N", "Si", "N", "N", "Si", "N", "W", "N", "Si", "N", "N", "Si", "N", "W", "N", "Si", "N", "N", "Si", "N", "Zr", "Zr", "Zr", "Zr", "Zr", "Zr", "Zr", "Zr", "Zr", "Zr", "C", "C", "C", "C", "C", "C", "C", "C", "C", "C", "Zr", "Zr", "Zr", "Zr", "Zr", "Zr", "Zr", "Zr", "Zr", "Zr", "C", "C", "C", "C", "C", "C", "C", "C", "C", "C", "Zr", "Zr", "Zr", "Zr", "Zr", "Zr", "Zr", "Zr", "Zr", "Zr", "C", "C", "C", "C", "C", "C", "C", "C", "C", "C", "Zr", "Zr", "Zr", "Zr", "Zr", "Zr", "Zr", "Zr", "Zr", "Zr", "C", "C", "C", "C", "C", "C", "C", "C", "C", "C"], "positions_A": [[-8.96, 0.166, 20.664], [-8.955, 1.84, 21.924], [-8.96, 1.838, 23.648], [-7.511, 1.004, 24.15], [-8.964, 1.83, 19.402], [-8.957, 1.826, 17.704], [-7.53, 0.981, 17.18], [-10.406, 2.671, 20.661], [-10.406, 4.344, 21.923], [-10.407, 4.343, 23.648], [-8.958, 3.51, 24.151], [-10.402, 4.336, 19.395], [-10.396, 4.331, 17.693], [-8.965, 3.478, 17.175], [-11.852, 5.177, 20.652], [-11.856, 6.846, 21.92], [-11.854, 6.846, 23.646], [-10.405, 6.014, 24.151], [-11.844, 6.847, 19.385], [-11.841, 6.844, 17.676], [-10.405, 5.989, 17.166], [-6.062, 0.17, 20.628], [-6.064, 1.838, 21.899], [-6.068, 1.835, 23.629], [-4.623, 0.999, 24.132], [-6.06, 1.844, 19.337], [-6.075, 1.837, 17.615], [-4.618, 1.008, 17.056], [-7.508, 2.673, 20.639], [-7.507, 4.342, 21.906], [-7.513, 4.34, 23.634], [-6.067, 3.504, 24.135], [-7.512, 4.344, 19.356], [-7.526, 4.343, 17.644], [-6.083, 3.518, 17.073], [-8.956, 5.176, 20.65], [-8.951, 6.847, 21.913], [-8.958, 6.845, 23.64], [-7.511, 6.01, 24.14], [-8.964, 6.844, 19.378], [-8.972, 6.844, 17.674], [-7.539, 6.019, 17.11], [-10.404, 7.678, 20.66], [-10.398, 9.352, 21.92], [-10.404, 9.35, 23.646], [-8.956, 8.515, 24.146], [-10.413, 9.342, 19.397], [-10.411, 9.342, 17.7], [-8.985, 8.511, 17.15], [-3.179, 0.169, 20.626], [-3.181, 1.838, 21.898], [-3.179, 1.835, 23.626], [-1.735, 1.0, 24.14], [-3.186, 1.837, 19.352], [-3.169, 1.841, 17.642], [-1.714, 1.02, 17.161], [-4.624, 2.675, 20.624], [-4.625, 4.344, 21.894], [-4.624, 4.339, 23.623], [-3.181, 3.504, 24.136], [-4.627, 4.341, 19.338], [-4.614, 4.337, 17.62], [-3.15, 3.509, 17.134], [-6.067, 5.18, 20.621], [-6.069, 6.847, 21.892], [-6.07, 6.843, 23.622], [-4.626, 6.009, 24.132], [-6.065, 6.848, 19.328], [-6.061, 6.838, 17.605], [-4.594, 6.006, 17.096], [-7.51, 7.684, 20.622], [-7.513, 9.351, 21.894], [-7.515, 9.348, 23.625], [-6.07, 8.512, 24.131], [-7.506, 9.356, 19.326], [-7.513, 9.345, 17.6], [-6.046, 8.512, 17.066], [-0.285, 0.169, 20.644], [-0.291, 1.837, 21.917], [-0.288, 1.837, 23.643], [1.16, 1.005, 24.151], [-0.273, 1.844, 19.376], [-0.272, 1.845, 17.66], [1.169, 0.995, 17.155], [-1.732, 2.674, 20.636], [-1.738, 4.341, 21.911], [-1.735, 4.341, 23.638], [-0.287, 3.508, 24.149], [-1.723, 4.349, 19.368], [-1.718, 4.356, 17.653], [-0.273, 3.517, 17.151], [-3.178, 5.178, 20.63], [-3.183, 6.846, 21.905], [-3.18, 6.845, 23.633], [-1.734, 6.012, 24.146], [-3.176, 6.853, 19.362], [-3.167, 6.864, 17.648], [-1.719, 6.034, 17.154], [-4.624, 7.682, 20.627], [-4.628, 9.35, 21.901], [-4.626, 9.349, 23.629], [-3.181, 8.515, 24.143], [-4.628, 9.352, 19.358], [-4.614, 9.363, 17.648], [-3.165, 8.542, 17.153], [-5.656, 8.278, 14.039], [-3.773, 5.525, 14.025], [-1.881, 2.759, 14.028], [0.007, -0.003, 14.03], [-8.368, 6.492, 14.021], [-6.487, 3.74, 14.04], [-4.626, 1.0, 14.043], [-11.136, 4.758, 14.022], [-9.261, 2.006, 14.016], [-7.369, -0.758, 14.02], [-9.688, -0.25, 14.009], [-10.701, 7.02, 14.013], [-8.814, 4.266, 14.015], [-6.927, 1.511, 14.019], [-2.315, 0.496, 14.018], [-3.321, 7.754, 14.014], [-11.56, 2.496, 14.011], [-5.048, -1.247, 14.016], [-6.07, 6.018, 14.014], [-4.197, 3.26, 14.016], [-2.314, 0.501, 11.713], [-3.326, 7.764, 11.713], [-11.567, 2.504, 11.713], [-9.688, -0.25, 11.713], [-5.061, -1.252, 11.713], [-6.073, 6.011, 11.713], [-4.193, 3.256, 11.713], [-10.7, 7.012, 11.713], [-8.82, 4.258, 11.713], [-6.94, 1.503, 11.713], [-9.254, 2.003, 11.746], [-7.374, -0.751, 11.746], [-8.386, 6.512, 11.746], [-6.507, 3.757, 11.746], [-1.88, 2.755, 11.746], [-10.122, -2.504, 11.746], [-11.134, 4.758, 11.746], [-4.627, 1.002, 11.746], [-5.639, 8.265, 11.746], [-3.759, 5.51, 11.746], [-1.88, 2.755, 9.38], [-10.122, -2.504, 9.38], [-11.134, 4.758, 9.38], [-9.254, 2.003, 9.38], [-4.627, 1.002, 9.38], [-5.639, 8.265, 9.38], [-3.759, 5.51, 9.38], [-7.374, -0.751, 9.38], [-8.386, 6.512, 9.38], [-6.507, 3.757, 9.38], [-8.82, 4.258, 9.338], [-6.94, 1.503, 9.338], [-5.061, -1.252, 9.338], [-6.073, 6.011, 9.338], [-11.567, 2.504, 9.338], [-9.688, -0.25, 9.338], [-10.7, 7.012, 9.338], [-4.193, 3.256, 9.338], [-2.314, 0.501, 9.338], [-3.326, 7.764, 9.338], [-1.446, 5.009, 7.071], [-9.688, -0.25, 7.071], [-10.7, 7.012, 7.071], [-8.82, 4.258, 7.071], [-4.193, 3.256, 7.071], [-2.314, 0.501, 7.071], [-3.326, 7.764, 7.071], [-6.94, 1.503, 7.071], [-5.061, -1.252, 7.071], [-6.073, 6.011, 7.071], [-8.386, 6.512, 7.0], [-6.507, 3.757, 7.0], [-4.627, 1.002, 7.0], [-5.639, 8.265, 7.0], [-11.134, 4.758, 7.0], [-9.254, 2.003, 7.0], [-7.374, -0.751, 7.0], [-3.759, 5.51, 7.0], [-1.88, 2.755, 7.0], [0.0, 0.0, 7.0]]}, "structure_after_dft": {"cell_A": [[-2.892, 10.018, 0.0], [-10.121, -2.504, 0.0], [0.0, 0.0, 31.151]], "symbols": ["W", "N", "Si", "N", "N", "Si", "N", "W", "N", "Si", "N", "N", "Si", "N", "W", "N", "Si", "N", "N", "Si", "N", "W", "N", "Si", "N", "N", "Si", "N", "W", "N", "Si", "N", "N", "Si", "N", "W", "N", "Si", "N", "N", "Si", "N", "W", "N", "Si", "N", "N", "Si", "N", "W", "N", "Si", "N", "N", "Si", "N", "W", "N", "Si", "N", "N", "Si", "N", "W", "N", "Si", "N", "N", "Si", "N", "W", "N", "Si", "N", "N", "Si", "N", "W", "N", "Si", "N", "N", "Si", "N", "W", "N", "Si", "N", "N", "Si", "N", "W", "N", "Si", "N", "N", "Si", "N", "W", "N", "Si", "N", "N", "Si", "N", "Zr", "Zr", "Zr", "Zr", "Zr", "Zr", "Zr", "Zr", "Zr", "Zr", "C", "C", "C", "C", "C", "C", "C", "C", "C", "C", "Zr", "Zr", "Zr", "Zr", "Zr", "Zr", "Zr", "Zr", "Zr", "Zr", "C", "C", "C", "C", "C", "C", "C", "C", "C", "C", "Zr", "Zr", "Zr", "Zr", "Zr", "Zr", "Zr", "Zr", "Zr", "Zr", "C", "C", "C", "C", "C", "C", "C", "C", "C", "C", "Zr", "Zr", "Zr", "Zr", "Zr", "Zr", "Zr", "Zr", "Zr", "Zr", "C", "C", "C", "C", "C", "C", "C", "C", "C", "C"], "positions_A": [[-8.975, 0.15, 20.73], [-8.971, 1.822, 21.975], [-8.974, 1.822, 23.708], [-7.526, 0.987, 24.198], [-8.978, 1.816, 19.486], [-8.976, 1.814, 17.761], [-7.54, 0.975, 17.266], [-10.421, 2.655, 20.728], [-10.42, 4.326, 21.975], [-10.42, 4.326, 23.708], [-8.973, 3.492, 24.199], [-10.42, 4.322, 19.483], [-10.418, 4.319, 17.755], [-8.98, 3.475, 17.267], [-11.868, 5.16, 20.724], [-11.869, 6.83, 21.974], [-11.867, 6.831, 23.707], [-10.42, 5.997, 24.2], [-11.863, 6.83, 19.478], [-11.862, 6.827, 17.746], [-10.421, 5.982, 17.261], [-6.08, 0.152, 20.71], [-6.08, 1.821, 21.961], [-6.082, 1.82, 23.697], [-4.637, 0.985, 24.189], [-6.08, 1.824, 19.449], [-6.09, 1.82, 17.709], [-4.636, 0.989, 17.196], [-7.526, 2.656, 20.715], [-7.524, 4.326, 21.965], [-7.528, 4.325, 23.7], [-6.082, 3.49, 24.19], [-7.529, 4.326, 19.46], [-7.539, 4.326, 17.725], [-6.092, 3.497, 17.207], [-8.973, 5.16, 20.722], [-8.969, 6.831, 21.969], [-8.973, 6.83, 23.703], [-7.527, 5.994, 24.193], [-8.978, 6.828, 19.473], [-8.984, 6.829, 17.744], [-7.544, 6.0, 17.23], [-10.42, 7.663, 20.727], [-10.415, 9.336, 21.973], [-10.419, 9.335, 23.706], [-8.972, 8.5, 24.196], [-10.426, 9.33, 19.482], [-10.426, 9.33, 17.758], [-8.99, 8.497, 17.252], [-3.192, 0.152, 20.709], [-3.194, 1.821, 21.961], [-3.192, 1.821, 23.696], [-1.747, 0.986, 24.194], [-3.195, 1.82, 19.458], [-3.188, 1.824, 17.724], [-1.738, 0.995, 17.256], [-4.638, 2.657, 20.707], [-4.639, 4.326, 21.959], [-4.638, 4.325, 23.694], [-3.193, 3.49, 24.191], [-4.639, 4.325, 19.451], [-4.634, 4.323, 17.715], [-3.179, 3.493, 17.244], [-6.083, 5.162, 20.706], [-6.084, 6.83, 21.958], [-6.083, 6.829, 23.694], [-4.639, 5.994, 24.189], [-6.082, 6.831, 19.445], [-6.081, 6.825, 17.705], [-4.623, 5.993, 17.223], [-7.527, 7.666, 20.706], [-7.528, 9.334, 21.959], [-7.528, 9.334, 23.694], [-6.084, 8.498, 24.188], [-7.525, 9.337, 19.444], [-7.531, 9.331, 17.702], [-6.073, 8.498, 17.203], [-0.3, 0.152, 20.72], [-0.303, 1.82, 21.972], [-0.3, 1.822, 23.705], [1.147, 0.988, 24.199], [-0.294, 1.824, 19.473], [-0.294, 1.824, 17.738], [1.149, 0.981, 17.255], [-1.746, 2.656, 20.715], [-1.75, 4.325, 21.969], [-1.746, 4.326, 23.703], [-0.3, 3.492, 24.198], [-1.741, 4.329, 19.469], [-1.741, 4.334, 17.734], [-0.296, 3.495, 17.253], [-3.193, 5.16, 20.712], [-3.196, 6.829, 21.966], [-3.192, 6.83, 23.7], [-1.747, 5.996, 24.197], [-3.19, 6.833, 19.466], [-3.187, 6.84, 17.731], [-1.742, 6.007, 17.255], [-4.639, 7.665, 20.71], [-4.641, 9.334, 21.964], [-4.638, 9.334, 23.698], [-3.193, 8.499, 24.195], [-4.64, 9.335, 19.463], [-4.633, 9.342, 17.729], [-3.186, 8.512, 17.258], [-5.646, 8.269, 13.891], [-3.766, 5.515, 13.882], [-1.881, 2.757, 13.877], [0.001, 0.001, 13.878], [-8.378, 6.505, 13.881], [-6.499, 3.751, 13.89], [-4.627, 1.002, 13.895], [-11.135, 4.76, 13.878], [-9.256, 2.004, 13.876], [-7.372, -0.754, 13.875], [-9.688, -0.251, 13.93], [-10.701, 7.016, 13.932], [-8.82, 4.262, 13.936], [-6.938, 1.505, 13.939], [-2.315, 0.499, 13.939], [-3.325, 7.758, 13.937], [-11.566, 2.499, 13.932], [-5.058, -1.251, 13.938], [-6.073, 6.012, 13.937], [-4.196, 3.257, 13.938], [-2.314, 0.501, 11.588], [-3.326, 7.764, 11.588], [-11.567, 2.504, 11.588], [-9.688, -0.25, 11.588], [-5.061, -1.252, 11.588], [-6.073, 6.011, 11.588], [-4.193, 3.256, 11.588], [-10.7, 7.012, 11.588], [-8.82, 4.258, 11.588], [-6.94, 1.503, 11.588], [-9.254, 2.003, 11.613], [-7.374, -0.751, 11.613], [-8.386, 6.512, 11.613], [-6.507, 3.757, 11.613], [-1.88, 2.755, 11.613], [-10.122, -2.504, 11.613], [-11.134, 4.758, 11.613], [-4.627, 1.002, 11.613], [-5.639, 8.265, 11.613], [-3.759, 5.51, 11.613], [-1.88, 2.755, 9.257], [-10.122, -2.504, 9.257], [-11.134, 4.758, 9.257], [-9.254, 2.003, 9.257], [-4.627, 1.002, 9.257], [-5.639, 8.265, 9.257], [-3.759, 5.51, 9.257], [-7.374, -0.751, 9.257], [-8.386, 6.512, 9.257], [-6.507, 3.757, 9.257], [-8.82, 4.258, 9.228], [-6.94, 1.503, 9.228], [-5.061, -1.252, 9.228], [-6.073, 6.011, 9.228], [-11.567, 2.504, 9.228], [-9.688, -0.25, 9.228], [-10.7, 7.012, 9.228], [-4.193, 3.256, 9.228], [-2.314, 0.501, 9.228], [-3.326, 7.764, 9.228], [-1.446, 5.009, 6.961], [-9.688, -0.25, 6.961], [-10.7, 7.012, 6.961], [-8.82, 4.258, 6.961], [-4.193, 3.256, 6.961], [-2.314, 0.501, 6.961], [-3.326, 7.764, 6.961], [-6.94, 1.503, 6.961], [-5.061, -1.252, 6.961], [-6.073, 6.011, 6.961], [-8.386, 6.512, 6.905], [-6.507, 3.757, 6.905], [-4.627, 1.002, 6.905], [-5.639, 8.265, 6.905], [-11.134, 4.758, 6.905], [-9.254, 2.003, 6.905], [-7.374, -0.751, 6.905], [-3.759, 5.51, 6.905], [-1.88, 2.755, 6.905], [0.0, 0.0, 6.905]]}}, {"contact_thickness": "5 planes", "contact_strains": [0.0104, -0.0278], "area_A2": 108.64, "weight": 0.5, "values": {"electron_barrier_eV": 0.823, "hole_barrier_eV": 1.871, "work_function_of_slab_underside_eV": 4.083, "vacuum_level_change_on_adding_sheet_eV": -0.402, "rigid_work_of_separation_J_per_m2": 0.401, "spacing_between_outer_planes_A": 3.368}, "largest_force_eV_per_A": 0.01, "structure_from_learned_potential": {"cell_A": [[-2.892, 10.018, 0.0], [-10.121, -2.504, 0.0], [0.0, 0.0, 33.53]], "symbols": ["W", "N", "Si", "N", "N", "Si", "N", "W", "N", "Si", "N", "N", "Si", "N", "W", "N", "Si", "N", "N", "Si", "N", "W", "N", "Si", "N", "N", "Si", "N", "W", "N", "Si", "N", "N", "Si", "N", "W", "N", "Si", "N", "N", "Si", "N", "W", "N", "Si", "N", "N", "Si", "N", "W", "N", "Si", "N", "N", "Si", "N", "W", "N", "Si", "N", "N", "Si", "N", "W", "N", "Si", "N", "N", "Si", "N", "W", "N", "Si", "N", "N", "Si", "N", "W", "N", "Si", "N", "N", "Si", "N", "W", "N", "Si", "N", "N", "Si", "N", "W", "N", "Si", "N", "N", "Si", "N", "W", "N", "Si", "N", "N", "Si", "N", "Zr", "Zr", "Zr", "Zr", "Zr", "Zr", "Zr", "Zr", "Zr", "Zr", "C", "C", "C", "C", "C", "C", "C", "C", "C", "C", "Zr", "Zr", "Zr", "Zr", "Zr", "Zr", "Zr", "Zr", "Zr", "Zr", "C", "C", "C", "C", "C", "C", "C", "C", "C", "C", "Zr", "Zr", "Zr", "Zr", "Zr", "Zr", "Zr", "Zr", "Zr", "Zr", "C", "C", "C", "C", "C", "C", "C", "C", "C", "C", "Zr", "Zr", "Zr", "Zr", "Zr", "Zr", "Zr", "Zr", "Zr", "Zr", "C", "C", "C", "C", "C", "C", "C", "C", "C", "C", "Zr", "Zr", "Zr", "Zr", "Zr", "Zr", "Zr", "Zr", "Zr", "Zr", "C", "C", "C", "C", "C", "C", "C", "C", "C", "C"], "positions_A": [[-11.703, 8.434, 23.006], [-11.705, 10.101, 24.277], [-11.708, 10.098, 26.007], [-10.263, 9.262, 26.511], [-11.702, 10.107, 21.715], [-11.717, 10.101, 19.993], [-10.26, 9.272, 19.436], [-13.149, 10.937, 23.017], [-13.148, 12.606, 24.283], [-13.153, 12.603, 26.012], [-11.707, 11.767, 26.513], [-13.154, 12.608, 21.735], [-13.168, 12.607, 20.022], [-11.724, 11.782, 19.452], [-14.597, 13.439, 23.028], [-14.592, 15.111, 24.291], [-14.599, 15.108, 26.018], [-13.151, 14.273, 26.518], [-14.606, 15.107, 21.756], [-14.614, 15.108, 20.051], [-13.18, 14.283, 19.488], [-8.82, 8.432, 23.004], [-8.822, 10.101, 24.276], [-8.82, 10.098, 26.005], [-7.376, 9.264, 26.519], [-8.827, 10.1, 21.731], [-8.812, 10.105, 20.02], [-7.357, 9.283, 19.541], [-10.265, 10.938, 23.002], [-10.266, 12.607, 24.272], [-10.265, 12.602, 26.002], [-8.821, 11.768, 26.515], [-10.268, 12.604, 21.716], [-10.256, 12.601, 19.999], [-8.792, 11.773, 19.514], [-11.708, 13.443, 22.999], [-11.711, 15.11, 24.27], [-11.71, 15.107, 26.0], [-10.266, 14.272, 26.511], [-11.707, 15.111, 21.707], [-11.704, 15.102, 19.984], [-10.236, 14.27, 19.476], [-13.151, 15.948, 23.0], [-13.154, 17.614, 24.272], [-13.155, 17.611, 26.003], [-11.711, 16.776, 26.51], [-13.147, 17.619, 21.704], [-13.155, 17.608, 19.978], [-11.689, 16.776, 19.446], [-5.926, 8.433, 23.022], [-5.932, 10.1, 24.295], [-5.928, 10.1, 26.022], [-4.48, 9.268, 26.529], [-5.914, 10.107, 21.754], [-5.915, 10.108, 20.038], [-4.474, 9.259, 19.534], [-7.373, 10.937, 23.015], [-7.379, 12.605, 24.29], [-7.375, 12.604, 26.017], [-5.927, 11.771, 26.527], [-7.364, 12.612, 21.747], [-7.361, 12.62, 20.031], [-5.915, 11.78, 19.53], [-8.819, 13.442, 23.008], [-8.824, 15.109, 24.284], [-8.82, 15.108, 26.012], [-7.374, 14.275, 26.524], [-8.818, 15.116, 21.74], [-8.81, 15.127, 20.026], [-7.362, 14.297, 19.533], [-10.266, 15.945, 23.006], [-10.269, 17.614, 24.28], [-10.266, 17.612, 26.008], [-8.821, 16.778, 26.522], [-10.269, 17.615, 21.738], [-10.256, 17.627, 20.026], [-8.807, 16.805, 19.532], [-3.032, 8.429, 23.038], [-3.026, 10.103, 24.298], [-3.031, 10.1, 26.024], [-1.583, 9.265, 26.523], [-3.041, 10.093, 21.775], [-3.04, 10.093, 20.077], [-1.613, 9.262, 19.528], [-4.479, 10.934, 23.042], [-4.475, 12.608, 24.302], [-4.478, 12.606, 26.027], [-3.03, 11.771, 26.528], [-4.484, 12.598, 21.78], [-4.478, 12.594, 20.082], [-3.05, 11.75, 19.558], [-5.926, 13.439, 23.039], [-5.925, 15.112, 24.301], [-5.926, 15.11, 26.026], [-4.477, 14.277, 26.529], [-5.922, 15.104, 21.773], [-5.917, 15.099, 20.07], [-4.486, 14.247, 19.553], [-7.373, 15.945, 23.03], [-7.375, 17.614, 24.299], [-7.373, 17.614, 26.024], [-5.924, 16.782, 26.53], [-7.364, 17.615, 21.763], [-7.362, 17.611, 20.053], [-5.926, 16.757, 19.544], [-5.633, 8.262, 16.398], [-3.762, 5.509, 16.39], [-1.887, 2.756, 16.385], [0.004, -0.007, 16.387], [-8.404, 6.524, 16.407], [-6.521, 3.771, 16.393], [-4.629, 1.006, 16.396], [-11.116, 4.74, 16.389], [-9.235, 1.988, 16.408], [-7.374, -0.753, 16.412], [-9.675, -0.243, 16.395], [-10.688, 7.017, 16.39], [-8.818, 4.264, 16.39], [-6.944, 1.508, 16.391], [-2.314, 0.501, 16.384], [-3.327, 7.771, 16.388], [-11.561, 2.513, 16.39], [-5.063, -1.257, 16.394], [-6.07, 6.002, 16.389], [-4.186, 3.248, 16.387], [-2.314, 0.501, 14.082], [-3.326, 7.764, 14.082], [-11.567, 2.504, 14.082], [-9.688, -0.25, 14.082], [-5.061, -1.252, 14.082], [-6.073, 6.011, 14.082], [-4.193, 3.256, 14.082], [-10.7, 7.012, 14.082], [-8.82, 4.258, 14.082], [-6.94, 1.503, 14.082], [-9.254, 2.003, 14.118], [-7.374, -0.751, 14.118], [-8.386, 6.512, 14.118], [-6.507, 3.757, 14.118], [-1.88, 2.755, 14.118], [-10.122, -2.504, 14.118], [-11.134, 4.758, 14.118], [-4.627, 1.002, 14.118], [-5.639, 8.265, 14.118], [-3.759, 5.51, 14.118], [-1.88, 2.755, 11.726], [-10.122, -2.504, 11.726], [-11.134, 4.758, 11.726], [-9.254, 2.003, 11.726], [-4.627, 1.002, 11.726], [-5.639, 8.265, 11.726], [-3.759, 5.51, 11.726], [-7.374, -0.751, 11.726], [-8.386, 6.512, 11.726], [-6.507, 3.757, 11.726], [-8.82, 4.258, 11.718], [-6.94, 1.503, 11.718], [-5.061, -1.252, 11.718], [-6.073, 6.011, 11.718], [-11.567, 2.504, 11.718], [-9.688, -0.25, 11.718], [-10.7, 7.012, 11.718], [-4.193, 3.256, 11.718], [-2.314, 0.501, 11.718], [-3.326, 7.764, 11.718], [-1.446, 5.009, 9.386], [-9.688, -0.25, 9.386], [-10.7, 7.012, 9.386], [-8.82, 4.258, 9.386], [-4.193, 3.256, 9.386], [-2.314, 0.501, 9.386], [-3.326, 7.764, 9.386], [-6.94, 1.503, 9.386], [-5.061, -1.252, 9.386], [-6.073, 6.011, 9.386], [-8.386, 6.512, 9.35], [-6.507, 3.757, 9.35], [-4.627, 1.002, 9.35], [-5.639, 8.265, 9.35], [-11.134, 4.758, 9.35], [-9.254, 2.003, 9.35], [-7.374, -0.751, 9.35], [-3.759, 5.51, 9.35], [-1.88, 2.755, 9.35], [0.0, 0.0, 9.35], [-11.134, 4.758, 7.079], [-9.254, 2.003, 7.079], [-7.374, -0.751, 7.079], [-8.386, 6.512, 7.079], [-3.759, 5.51, 7.079], [-1.88, 2.755, 7.079], [-10.122, -2.504, 7.079], [-6.507, 3.757, 7.079], [-4.627, 1.002, 7.079], [-5.639, 8.265, 7.079], [-5.061, -1.252, 7.0], [-6.073, 6.011, 7.0], [-4.193, 3.256, 7.0], [-2.314, 0.501, 7.0], [-10.7, 7.012, 7.0], [-8.82, 4.258, 7.0], [-6.94, 1.503, 7.0], [-3.326, 7.764, 7.0], [-1.446, 5.009, 7.0], [-9.688, -0.25, 7.0]]}, "structure_after_dft": {"cell_A": [[-2.892, 10.018, 0.0], [-10.121, -2.504, 0.0], [0.0, 0.0, 33.53]], "symbols": ["W", "N", "Si", "N", "N", "Si", "N", "W", "N", "Si", "N", "N", "Si", "N", "W", "N", "Si", "N", "N", "Si", "N", "W", "N", "Si", "N", "N", "Si", "N", "W", "N", "Si", "N", "N", "Si", "N", "W", "N", "Si", "N", "N", "Si", "N", "W", "N", "Si", "N", "N", "Si", "N", "W", "N", "Si", "N", "N", "Si", "N", "W", "N", "Si", "N", "N", "Si", "N", "W", "N", "Si", "N", "N", "Si", "N", "W", "N", "Si", "N", "N", "Si", "N", "W", "N", "Si", "N", "N", "Si", "N", "W", "N", "Si", "N", "N", "Si", "N", "W", "N", "Si", "N", "N", "Si", "N", "W", "N", "Si", "N", "N", "Si", "N", "Zr", "Zr", "Zr", "Zr", "Zr", "Zr", "Zr", "Zr", "Zr", "Zr", "C", "C", "C", "C", "C", "C", "C", "C", "C", "C", "Zr", "Zr", "Zr", "Zr", "Zr", "Zr", "Zr", "Zr", "Zr", "Zr", "C", "C", "C", "C", "C", "C", "C", "C", "C", "C", "Zr", "Zr", "Zr", "Zr", "Zr", "Zr", "Zr", "Zr", "Zr", "Zr", "C", "C", "C", "C", "C", "C", "C", "C", "C", "C", "Zr", "Zr", "Zr", "Zr", "Zr", "Zr", "Zr", "Zr", "Zr", "Zr", "C", "C", "C", "C", "C", "C", "C", "C", "C", "C", "Zr", "Zr", "Zr", "Zr", "Zr", "Zr", "Zr", "Zr", "Zr", "Zr", "C", "C", "C", "C", "C", "C", "C", "C", "C", "C"], "positions_A": [[-11.721, 8.416, 23.109], [-11.721, 10.085, 24.361], [-11.723, 10.084, 26.096], [-10.278, 9.248, 26.588], [-11.721, 10.087, 21.849], [-11.73, 10.084, 20.109], [-10.277, 9.253, 19.597], [-13.167, 10.92, 23.114], [-13.165, 12.589, 24.364], [-13.168, 12.589, 26.099], [-11.722, 11.753, 26.59], [-13.17, 12.59, 21.859], [-13.179, 12.59, 20.124], [-11.732, 11.76, 19.607], [-14.614, 13.423, 23.12], [-14.61, 15.094, 24.368], [-14.614, 15.094, 26.102], [-13.168, 14.258, 26.592], [-14.619, 15.092, 21.871], [-14.624, 15.093, 20.142], [-13.184, 14.263, 19.628], [-8.833, 8.415, 23.108], [-8.834, 10.084, 24.36], [-8.833, 10.084, 26.095], [-7.388, 9.249, 26.593], [-8.835, 10.084, 21.857], [-8.828, 10.087, 20.122], [-7.379, 9.258, 19.653], [-10.278, 10.92, 23.107], [-10.28, 12.589, 24.359], [-10.278, 12.588, 26.094], [-8.834, 11.753, 26.591], [-10.28, 12.588, 21.851], [-10.274, 12.587, 20.114], [-8.821, 11.756, 19.641], [-11.723, 13.425, 23.106], [-11.724, 15.093, 24.358], [-11.724, 15.093, 26.093], [-10.279, 14.257, 26.589], [-11.722, 15.094, 21.845], [-11.722, 15.089, 20.105], [-10.265, 14.257, 19.622], [-13.168, 15.93, 23.106], [-13.168, 17.598, 24.358], [-13.169, 17.597, 26.094], [-11.724, 16.762, 26.588], [-13.166, 17.6, 21.844], [-13.171, 17.595, 20.102], [-11.714, 16.762, 19.604], [-5.941, 8.415, 23.118], [-5.944, 10.084, 24.371], [-5.941, 10.085, 26.104], [-4.494, 9.251, 26.598], [-5.935, 10.087, 21.871], [-5.935, 10.088, 20.136], [-4.492, 9.245, 19.652], [-7.387, 10.92, 23.114], [-7.39, 12.588, 24.368], [-7.387, 12.589, 26.102], [-5.941, 11.755, 26.598], [-7.382, 12.592, 21.867], [-7.382, 12.597, 20.132], [-5.937, 11.758, 19.65], [-8.833, 13.424, 23.111], [-8.836, 15.093, 24.365], [-8.833, 15.093, 26.1], [-7.387, 14.259, 26.596], [-8.831, 15.096, 21.864], [-8.828, 15.103, 20.13], [-7.383, 14.269, 19.652], [-10.279, 15.928, 23.11], [-10.281, 17.597, 24.363], [-10.279, 17.598, 26.097], [-8.834, 16.763, 26.595], [-10.28, 17.598, 21.861], [-10.274, 17.605, 20.128], [-8.827, 16.775, 19.655], [-3.047, 8.414, 23.125], [-3.043, 10.086, 24.372], [-3.046, 10.085, 26.105], [-1.6, 9.25, 26.595], [-3.052, 10.081, 21.88], [-3.053, 10.081, 20.154], [-1.616, 9.247, 19.649], [-4.494, 10.918, 23.128], [-4.49, 12.59, 24.374], [-4.493, 12.59, 26.107], [-3.046, 11.755, 26.597], [-4.497, 12.584, 21.882], [-4.495, 12.582, 20.157], [-3.058, 11.744, 19.662], [-5.94, 13.423, 23.126], [-5.939, 15.094, 24.374], [-5.94, 15.094, 26.107], [-4.492, 14.26, 26.598], [-5.94, 15.091, 21.88], [-5.937, 15.087, 20.152], [-4.499, 14.244, 19.663], [-7.387, 15.928, 23.122], [-7.388, 17.598, 24.373], [-7.386, 17.599, 26.106], [-5.939, 16.765, 26.599], [-7.382, 17.598, 21.876], [-7.381, 17.595, 20.143], [-5.94, 16.751, 19.658], [-5.639, 8.266, 16.237], [-3.761, 5.511, 16.238], [-1.882, 2.756, 16.236], [0.002, -0.002, 16.236], [-8.392, 6.515, 16.25], [-6.512, 3.761, 16.242], [-4.628, 1.004, 16.237], [-11.127, 4.753, 16.241], [-9.247, 1.999, 16.249], [-7.374, -0.752, 16.254], [-9.685, -0.249, 16.304], [-10.698, 7.013, 16.304], [-8.821, 4.259, 16.303], [-6.943, 1.504, 16.303], [-2.314, 0.5, 16.296], [-3.327, 7.766, 16.297], [-11.567, 2.507, 16.302], [-5.062, -1.254, 16.304], [-6.073, 6.006, 16.302], [-4.193, 3.252, 16.298], [-2.314, 0.501, 13.944], [-3.326, 7.764, 13.944], [-11.567, 2.504, 13.944], [-9.688, -0.25, 13.944], [-5.061, -1.252, 13.944], [-6.073, 6.011, 13.944], [-4.193, 3.256, 13.944], [-10.7, 7.012, 13.944], [-8.82, 4.258, 13.944], [-6.94, 1.503, 13.944], [-9.254, 2.003, 13.979], [-7.374, -0.751, 13.979], [-8.386, 6.512, 13.979], [-6.507, 3.757, 13.979], [-1.88, 2.755, 13.979], [-10.122, -2.504, 13.979], [-11.134, 4.758, 13.979], [-4.627, 1.002, 13.979], [-5.639, 8.265, 13.979], [-3.759, 5.51, 13.979], [-1.88, 2.755, 11.598], [-10.122, -2.504, 11.598], [-11.134, 4.758, 11.598], [-9.254, 2.003, 11.598], [-4.627, 1.002, 11.598], [-5.639, 8.265, 11.598], [-3.759, 5.51, 11.598], [-7.374, -0.751, 11.598], [-8.386, 6.512, 11.598], [-6.507, 3.757, 11.598], [-8.82, 4.258, 11.596], [-6.94, 1.503, 11.596], [-5.061, -1.252, 11.596], [-6.073, 6.011, 11.596], [-11.567, 2.504, 11.596], [-9.688, -0.25, 11.596], [-10.7, 7.012, 11.596], [-4.193, 3.256, 11.596], [-2.314, 0.501, 11.596], [-3.326, 7.764, 11.596], [-1.446, 5.009, 9.253], [-9.688, -0.25, 9.253], [-10.7, 7.012, 9.253], [-8.82, 4.258, 9.253], [-4.193, 3.256, 9.253], [-2.314, 0.501, 9.253], [-3.326, 7.764, 9.253], [-6.94, 1.503, 9.253], [-5.061, -1.252, 9.253], [-6.073, 6.011, 9.253], [-8.386, 6.512, 9.215], [-6.507, 3.757, 9.215], [-4.627, 1.002, 9.215], [-5.639, 8.265, 9.215], [-11.134, 4.758, 9.215], [-9.254, 2.003, 9.215], [-7.374, -0.751, 9.215], [-3.759, 5.51, 9.215], [-1.88, 2.755, 9.215], [0.0, 0.0, 9.215], [-11.134, 4.758, 6.954], [-9.254, 2.003, 6.954], [-7.374, -0.751, 6.954], [-8.386, 6.512, 6.954], [-3.759, 5.51, 6.954], [-1.88, 2.755, 6.954], [-10.122, -2.504, 6.954], [-6.507, 3.757, 6.954], [-4.627, 1.002, 6.954], [-5.639, 8.265, 6.954], [-5.061, -1.252, 6.893], [-6.073, 6.011, 6.893], [-4.193, 3.256, 6.893], [-2.314, 0.501, 6.893], [-10.7, 7.012, 6.893], [-8.82, 4.258, 6.893], [-6.94, 1.503, 6.893], [-3.326, 7.764, 6.893], [-1.446, 5.009, 6.893], [-9.688, -0.25, 6.893]]}}], "run_times": ["starting structure from the learned potential PET-MAD, 2 runs (185 to 205 atoms): 180 to 181 s each on 16 vCPUs (AMD EPYC).", "r²SCAN+rVV10 relaxation in our DFT code, 2 runs (185 to 205 atoms): 1,272 to 1,901 s each on 60 vCPUs (Intel Xeon).", "r²SCAN+rVV10 single point in our DFT code, 2 runs (185 to 205 atoms): 174 to 246 s each on 60 vCPUs (AMD EPYC).", "r²SCAN+rVV10 single points on the whole and its two parts in our DFT code, 2 runs (185 to 205 atoms): 274 to 295 s each on 60 vCPUs (AMD EPYC, Intel Xeon)."]}